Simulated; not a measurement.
{"material": "amorphous SiO₂/largely crystalline HfO₂ with an oxide layer of 50% Lu and 50% Mg", "family": "dipole layers between amorphous silica and largely crystalline hafnia", "design": {"dopant": "Mg", "codopant": "Lu", "share": 50}, "added_cations_1e14_per_cm2": {"Lu": 3.63, "Mg": 3.63}, "method": "Learned potentials made this structure. NEP89 quenched the two films, and PET-MAD relaxed them, and then, with every mass set to 25 u, melted the middle of the stack at 5000 K, held it at 3200 K for 4.5 ps, cooled it to 1400 K in 9 ps and then to 100 K, and relaxed it. r²SCAN at 500 eV (PAW, Γ point, dipole correction) then relaxed it for up to 12 steps, towards 0.12 eV/Å. Atoms tagged 0 stayed where the potentials put them, and those tagged 2 moved as one body. The undoped stacks' and crystalline oxides' values were calculated beforehand in the DFT code, with the same PAW files. A threshold shift is the vacuum step of a blank, which is the same stack with a layer of HfO₂, less this stack's.", "check_against_measurements": "This method missed its check: for six elements, differences between mean shifts were 0.32 V off, where 0.25 was allowed and predicting no change gives 0.44. That supports a large change's direction, and not its size. The other quantities are unchecked. No measured shift was compared for Lu.", "limits": "There is no silicon channel, gate metal or fixed charge, and the layer was put at the interface by hand. The potentials have no explicit long-range electrostatics. PET-MAD's energies favour large dipoles more than r²SCAN's do, so it probably exaggerates differences between layers. The slab's free faces can set its gap. The melt's height is fixed by an assumed volume for each oxide, which the added thickness mostly repeats.", "note": "This is one small glass. Its step scatters from glass to glass by 0.6 to 1.2 V, depending on the layer, so only the mean of many is a prediction. A state's shares are as the DFT code divides it among the atoms, and another division would give other shares.", "zero_of_the_shifts": "The blank only adds HfO₂ to HfO₂, which should shift nothing, yet its vacuum step lies 0.26 ± 0.05 V from that of the stack with no layer, for an unknown cause. So the zero of these shifts is unsure by about that much, and those from the blank were mostly more negative than the measured ones.", "threshold_shift_of_all_cells_V": {"mean": -0.289, "standard_error": 0.077, "cells": 128, "mean_from_the_stack_with_no_layer": -0.025}, "r2SCAN": {"vacuum_step_hafnia_less_silica_eV": -1.613, "slab_gap_eV": 4.281, "highest_filled_state_shares": {"O": 0.94, "Si": 0.02, "Hf": 0.0, "Mg": 0.01, "Lu": 0.02}, "lowest_empty_state_shares": {"O": 0.42, "Si": 0.0, "Hf": 0.58, "Mg": 0.01, "Lu": 0.0}, "threshold_shift_V": 0.112, "largest_force_left_eV_per_angstrom": 0.085, "dopants": {"Lu": {"effective_coordination_number": 4.71, "oxygen_bond_angstrom": 2.19, "share_of_its_oxygens_on_Si": 0.72, "share_of_its_oxygens_on_Hf": 0.44}, "Mg": {"effective_coordination_number": 4.49, "oxygen_bond_angstrom": 2.067, "share_of_its_oxygens_on_Si": 0.53, "share_of_its_oxygens_on_Hf": 0.53}}, "Si_O_Si_bridges": 38, "oxygens_on_one_Si": 21, "O_O_bonds": 0}, "structure_from_the_learned_potentials": {"cell_angstrom": [10.5, 10.5, 29.0], "elements": "O Si O O O O Si O O O Si O O O Si O O Si O Si O Si O O O Si O Si Si O Si Si O O O O Si O O O O O Si O O O O O Si Si Si Si O O O O O O O O Si O O Si Si Si O O Si O Si O O Hf O Hf Hf Hf Hf O Hf O Hf Hf O O Hf O Hf O Hf O Hf O O Hf O O O Hf O Hf O O O O O O O O O O Hf O O O O O O O O O O O Hf Hf Hf O Hf O O Hf O O O O Hf O Hf O Hf O O O O Mg O O O Mg O O Lu O O Mg O O Mg Lu Lu Lu", "tags": "010100001001101001000101011101000010001111011110110101011011111010010011112211221221121212112222111112212221122121222111122212211112121112222121111111111111111111", "positions_angstrom": [[2.121, 7.28, 5.437], [5.866, 9.199, 9.997], [10.264, 1.556, 8.172], [5.923, 1.609, 12.283], [2.691, 8.242, 7.926], [8.355, 8.876, 6.991], [4.831, 10.38, 6.32], [0.05, 10.174, 6.211], [6.723, 8.459, 11.195], [6.27, 8.581, 8.559], [0.687, 0.964, 6.948], [1.668, 7.958, 12.306], [1.575, 2.829, 9.995], [10.127, 7.461, 5.808], [0.71, 6.748, 11.586], [0.096, 8.623, 8.224], [5.405, 4.219, 6.587], [6.018, 4.698, 10.066], [1.073, 3.748, 7.777], [0.381, 2.865, 8.931], [3.674, 9.359, 5.742], [9.046, 4.892, 10.556], [3.021, 3.514, 5.914], [7.329, 6.938, 13.224], [0.8, 4.905, 5.453], [9.488, 1.024, 11.999], [8.787, 4.761, 12.216], [6.69, 1.615, 10.856], [0.868, 6.426, 6.021], [6.192, 3.041, 10.133], [1.425, 3.586, 6.201], [3.498, 0.993, 8.543], [4.831, 1.484, 5.846], [4.603, 10.494, 7.913], [6.22, 0.3, 10.022], [6.742, 6.724, 6.83], [9.913, 8.779, 6.761], [4.023, 2.496, 8.145], [3.075, 0.809, 10.107], [2.908, 2.283, 12.266], [4.84, 7.688, 13.028], [10.086, 6.122, 10.492], [6.857, 8.356, 7.073], [5.034, 5.103, 11.298], [9.925, 7.123, 12.733], [9.657, 3.651, 9.711], [7.559, 5.246, 10.019], [1.055, 6.288, 7.639], [2.047, 1.716, 11.059], [8.72, 6.124, 13.162], [1.317, 7.613, 8.529], [9.574, 8.705, 16.198], [0.813, 2.128, 5.798], [2.291, 1.054, 15.703], [2.126, 0.716, 7.691], [9.137, 1.786, 13.421], [0.583, 1.117, 11.548], [6.137, 9.443, 6.077], [8.331, 1.577, 10.961], [1.683, 7.152, 10.071], [3.431, 0.055, 16.322], [1.412, 5.423, 12.368], [3.986, 9.578, 15.136], [5.452, 5.758, 7.2], [6.392, 8.206, 12.764], [3.242, 7.932, 6.409], [4.287, 6.706, 6.593], [4.36, 8.767, 10.34], [4.372, 2.923, 6.602], [5.309, 5.519, 8.807], [1.945, 5.111, 13.918], [8.924, 5.548, 14.652], [4.575, 1.013, 16.99], [6.016, 2.362, 16.274], [2.624, 3.3, 21.542], [4.374, 4.714, 22.028], [5.883, 3.119, 19.465], [2.548, 3.622, 19.391], [4.373, 9.961, 22.041], [6.128, 5.826, 21.748], [4.726, 5.813, 17.886], [9.622, 3.296, 21.546], [0.873, 4.711, 22.028], [9.974, 8.722, 19.414], [6.243, 9.038, 17.925], [2.623, 0.574, 21.745], [9.448, 5.331, 19.328], [4.372, 8.587, 23.513], [2.855, 0.461, 19.241], [7.87, 3.338, 23.501], [1.257, 6.352, 17.087], [7.319, 0.772, 15.935], [9.624, 2.045, 23.13], [2.623, 8.548, 21.558], [4.37, 3.342, 23.499], [0.875, 9.959, 22.041], [7.978, 9.688, 19.823], [1.126, 3.878, 14.653], [8.622, 7.161, 19.52], [1.506, 2.691, 16.415], [0.462, 7.993, 16.454], [7.876, 4.712, 22.031], [0.873, 6.146, 23.559], [2.323, 4.455, 17.501], [4.374, 0.903, 23.558], [6.121, 3.301, 21.544], [6.121, 8.549, 21.558], [0.814, 4.59, 19.904], [10.154, 2.43, 16.407], [0.874, 0.901, 23.56], [0.876, 3.34, 23.499], [9.723, 9.57, 14.882], [2.624, 7.292, 23.137], [5.059, 2.298, 14.587], [7.879, 6.145, 23.562], [9.623, 0.568, 21.75], [6.126, 0.574, 21.748], [6.726, 6.216, 18.14], [3.211, 6.972, 17.181], [1.752, 2.059, 18.431], [1.05, 9.95, 19.899], [9.625, 5.824, 21.744], [9.622, 8.545, 21.557], [4.374, 6.147, 23.557], [7.485, 10.489, 17.823], [7.872, 9.959, 22.043], [6.124, 2.049, 23.129], [4.686, 7.161, 19.403], [6.561, 7.898, 19.466], [4.327, 4.645, 19.797], [7.785, 4.364, 19.859], [2.624, 2.05, 23.127], [4.094, 2.099, 19.643], [2.622, 5.826, 21.743], [1.822, 6.348, 15.0], [5.317, 3.819, 17.621], [7.485, 5.914, 16.236], [7.874, 0.9, 23.563], [9.625, 7.292, 23.137], [0.874, 8.587, 23.513], [6.126, 7.295, 23.139], [9.815, 5.428, 17.414], [7.869, 8.586, 23.515], [4.189, 9.756, 19.991], [9.255, 9.989, 12.355], [8.224, 0.049, 14.154], [5.513, 6.226, 15.902], [7.444, 3.842, 15.886], [3.555, 4.992, 13.811], [2.923, 8.051, 19.56], [6.88, 1.777, 18.431], [2.765, 9.801, 17.629], [4.572, 3.381, 12.752], [6.59, 9.545, 13.641], [0.907, 7.277, 19.01], [5.18, 0.408, 13.819], [8.275, 7.747, 16.193], [9.373, 9.63, 17.604], [0.116, 8.93, 13.224], [3.614, 7.177, 11.305], [3.883, 7.318, 14.989], [9.314, 3.376, 14.78]]}, "structure_after_r2SCAN": {"cell_angstrom": [10.5, 10.5, 29.0], "elements": "O Si O O O O Si O O O Si O O O Si O O Si O Si O Si O O O Si O Si Si O Si Si O O O O Si O O O O O Si O O O O O Si Si Si Si O O O O O O O O Si O O Si Si Si O O Si O Si O O Hf O Hf Hf Hf Hf O Hf O Hf Hf O O Hf O Hf O Hf O Hf O O Hf O O O Hf O Hf O O O O O O O O O O Hf O O O O O O O O O O O Hf Hf Hf O Hf O O Hf O O O O Hf O Hf O Hf O O O O Mg O O O Mg O O Lu O O Mg O O Mg Lu Lu Lu", "tags": "010100001001101001000101011101000010001111011110110101011011111010010011112211221221121212112222111112212221122121222111122212211112121112222121111111111111111111", "positions_angstrom": [[2.121, 7.28, 5.437], [5.979, 9.22, 10.004], [10.264, 1.556, 8.172], [6.038, 1.681, 12.172], [2.691, 8.242, 7.926], [8.355, 8.876, 6.991], [4.831, 10.38, 6.32], [0.05, 10.174, 6.211], [6.879, 8.432, 11.151], [6.27, 8.581, 8.559], [0.687, 0.964, 6.948], [1.865, 7.909, 12.29], [1.56, 2.832, 10.012], [10.127, 7.461, 5.808], [0.832, 6.761, 11.496], [0.096, 8.623, 8.224], [5.405, 4.219, 6.587], [6.136, 4.713, 9.992], [1.073, 3.748, 7.777], [0.381, 2.865, 8.931], [3.674, 9.359, 5.742], [9.114, 4.976, 10.435], [3.021, 3.514, 5.914], [7.498, 6.98, 13.306], [0.8, 4.905, 5.453], [9.587, 1.045, 11.932], [8.84, 4.864, 12.085], [6.824, 1.657, 10.759], [0.868, 6.426, 6.021], [6.353, 3.068, 9.995], [1.425, 3.586, 6.201], [3.498, 0.993, 8.543], [4.831, 1.484, 5.846], [4.603, 10.494, 7.913], [6.368, 0.306, 9.976], [6.742, 6.724, 6.83], [9.913, 8.779, 6.761], [4.023, 2.496, 8.145], [3.119, 0.82, 10.109], [3.002, 2.365, 12.218], [5.021, 7.708, 12.962], [10.204, 6.151, 10.365], [6.857, 8.356, 7.073], [5.225, 5.1, 11.279], [10.026, 7.246, 12.538], [9.662, 3.681, 9.651], [7.637, 5.34, 9.872], [1.055, 6.288, 7.639], [2.118, 1.742, 11.054], [8.906, 6.191, 13.051], [1.317, 7.613, 8.529], [9.907, 8.771, 16.06], [0.813, 2.128, 5.798], [2.544, 1.1, 15.568], [2.126, 0.716, 7.691], [9.286, 1.82, 13.349], [0.712, 1.055, 11.568], [6.137, 9.443, 6.077], [8.461, 1.624, 10.89], [1.773, 7.19, 10.052], [3.684, 0.103, 16.18], [1.404, 5.401, 12.306], [4.207, 9.641, 14.972], [5.452, 5.758, 7.2], [6.563, 8.229, 12.73], [3.242, 7.932, 6.409], [4.287, 6.706, 6.593], [4.477, 8.835, 10.407], [4.372, 2.923, 6.602], [5.309, 5.519, 8.807], [2.053, 5.164, 13.81], [9.252, 5.598, 14.503], [4.837, 1.037, 16.873], [6.281, 2.415, 16.129], [3.018, 3.3, 21.327], [4.769, 4.714, 21.813], [6.286, 3.235, 19.263], [2.945, 3.646, 19.19], [4.768, 9.961, 21.827], [6.523, 5.826, 21.533], [5.012, 5.867, 17.696], [10.017, 3.296, 21.331], [1.268, 4.711, 21.813], [10.323, 8.753, 19.185], [6.582, 9.074, 17.712], [3.018, 0.574, 21.531], [9.863, 5.397, 19.161], [4.767, 8.587, 23.298], [3.289, 0.518, 19.06], [8.264, 3.339, 23.286], [1.515, 6.343, 16.957], [7.58, 0.83, 15.775], [10.019, 2.045, 22.915], [3.018, 8.548, 21.343], [4.765, 3.342, 23.284], [1.269, 9.96, 21.827], [8.322, 9.718, 19.631], [1.343, 3.893, 14.57], [8.934, 7.202, 19.276], [1.745, 2.71, 16.32], [0.769, 8.091, 16.495], [8.27, 4.712, 21.817], [1.268, 6.146, 23.344], [2.675, 4.473, 17.304], [4.769, 0.903, 23.344], [6.516, 3.302, 21.329], [6.516, 8.549, 21.344], [1.213, 4.581, 19.712], [10.391, 2.442, 16.333], [1.269, 0.902, 23.345], [1.271, 3.34, 23.284], [10.065, 9.611, 14.727], [3.019, 7.293, 22.922], [5.233, 2.351, 14.501], [8.274, 6.146, 23.347], [10.018, 0.569, 21.536], [6.52, 0.574, 21.533], [7.022, 6.252, 17.847], [3.451, 7.041, 17.095], [2.107, 2.079, 18.292], [1.44, 9.918, 19.687], [10.02, 5.824, 21.529], [10.017, 8.545, 21.342], [4.768, 6.147, 23.342], [7.789, 10.553, 17.667], [8.267, 9.959, 21.829], [6.519, 2.05, 22.914], [5.04, 7.196, 19.208], [6.909, 7.929, 19.244], [4.707, 4.704, 19.612], [8.165, 4.432, 19.648], [3.019, 2.05, 22.913], [4.499, 2.156, 19.454], [3.017, 5.826, 21.528], [1.934, 6.404, 14.89], [5.595, 3.87, 17.43], [7.64, 6.049, 15.911], [8.269, 0.9, 23.348], [10.02, 7.292, 22.922], [1.269, 8.587, 23.298], [6.52, 7.295, 22.924], [10.235, 5.35, 17.254], [8.264, 8.586, 23.3], [4.603, 9.782, 19.774], [9.322, 10.01, 12.26], [8.447, 0.032, 14.084], [5.663, 6.323, 15.685], [7.637, 3.95, 15.664], [3.662, 5.132, 13.621], [3.275, 8.126, 19.249], [7.192, 1.854, 18.231], [3.075, 9.805, 17.48], [4.699, 3.433, 12.697], [6.773, 9.583, 13.571], [1.128, 7.175, 18.925], [5.377, 0.455, 13.704], [8.617, 7.798, 16.012], [9.661, 9.741, 17.415], [0.329, 9.038, 13.01], [3.773, 7.162, 11.27], [3.996, 7.402, 14.863], [9.546, 3.405, 14.715]]}, "run_times": ["melt and quench of 2 cells with the learned potential PET-MAD, 64 runs (162 atoms): 2,270 to 4,951 s each on 4 vCPUs (AMD EPYC, Intel Xeon).", "r²SCAN relaxation, 128 runs (162 atoms): 87 to 965 s each on 16 vCPUs (AMD EPYC, Intel Xeon).", "HSE06 single point, 4 runs (162 atoms): 624 to 1,263 s each on 16 vCPUs (AMD EPYC, Intel Xeon)."]}